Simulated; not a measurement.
{"series": "F atoms in place of O in amorphous InGaZnO₄ of low density (4.75 g/cm³)", "what_changes": "the site, named by the metals about the O that was taken out", "about": "These values are gathered from the members' own records, and the series may have further members that aren't given here. A pair of members is compared in the methods that have both. The methods disagree on it if two put it in opposite orders, each by more than any stated margin, and it's otherwise too close to tell if one is within that margin. Signs are counted likewise. A percentage is null where the mean size is within the margin. Agreement between methods doesn't show that they're right.", "quantities": [{"quantity": "the level (+1/−1) from the conduction edge, in eV", "methods_and_checks": ["Plane-wave PAW DFT in our DFT code, in periodic amorphous cells of about 72 metal atoms that a learned potential quenched and r²SCAN relaxed. r²SCAN found the structures, and the hybrids are single points there. DD-PBE0 has 1/ε∞ of exact exchange, and HISS is a double range-separated hybrid. Each site is an O that was chosen at random, apart from its cell's others. \"HSE06, relaxed\" is no single point, but has each structure converged again in HSE06. At each charge DFT relaxed starting structures about the site. Where a first round of those gave a form of the wanted sort, with an even number of electrons, a learned potential proposed more. The lowest form of that sort was taken, which needn't be the lowest in the cell. Where hops were searched, it then settled, step by step, into any lower minimum that it reaches with its charge kept, either over less than 0.2 eV or, if that minimum is no hop away, by a way no higher than its lowest hop. The film wasn't annealed about it. At +1 it's the ion F⁻ at the chosen O's site, or within 2.5 Å of it. At −1, r²SCAN searched for a form that traps two further electrons on metals, of which one lies within 4.2 Å of that site or of the ion. Where there is none, or the level (+1/−1) lies over the conduction edge, it's a shallow donor as far as this search shows, and any such trap is at most metastable. Its starts had the ion at or beside its site, so that form and level are for an ion that has had no time to diffuse away. Parting into a neutral vacancy and a distant ion is often lower, and is estimated apart, where both were calculated. That adds the vacancy's formation energy to that of the added ion that is its cell's lowest in r²SCAN, with no interaction or barrier. Charge 0 wasn't searched, since all three traps of one electron that we tested gave it to the band in a larger cell. A formation energy has the Fermi level at the same method's conduction edge, counts F from ½F₂ and O from ½O₂ at rest, and has Kumagai and Oba's correction for a charge's images. A level (q/q′) is the Fermi level at which those charges' lowest forms tie. Unless they say otherwise, levels are counted from the same method's conduction edge in the perfect cell, with its atoms at rest, so a positive one is in the band. The valence edge is that cell's highest filled level, and a level under it means that the holes would rather be in the band. Two charges' forms may lie at different places, and what is calculated from both then includes the energy of that move. A site that has no such form, as one that traps nothing, has no value. At 30 sites of ten such defects in three compositions, r²SCAN's search was repeated with up to twice the starts and other random shakes. Of their 55 forms, 51 kept their energy within 0.05 eV. The other four differed by 0.3 to 0.5 eV (20 to 35% of r²SCAN's mean gap), two each way, so a search can miss a lower form. The two that fell were among the five traps beside F or Cl, so the level (+1/−1) may well be too high, there by 0.15 eV. In cells four times as large, relaxed again in r²SCAN at the lower cutoff and with no new search, 55 formation energies moved by 0.13 eV, and 39 levels by 0.12 (root mean squares; both about 9% of that gap). Those of charged added O, of two holes and of two trapped electrons moved by up to 0.5. At the same structures, 16 r²SCAN levels differed in VASP by 0.04 eV, and 47 formation energies by 0.08 (root mean squares; 3 and 6% of that gap). From each method's conduction edge, 27 two-electron levels of added O, and of N, F or Cl in an O's place, lay on average 0.60 eV higher in r²SCAN than in the RPA with G₀W₀'s edge, and 0.42 higher in HSE06 (20 and 14% of G₀W₀'s gap). DD-PBE0's and HISS's differed from the RPA's by 2 and 4% of it (root mean squares). No energy or level of this defect in an amorphous film was compared with a measurement, so those and their trends with composition are unchecked. In crystals, the enthalpies of making ZnF₂ and GaF₃ from their metals' oxides and F₂, with O₂ given off, were compared with measured ones, at 298 K and with r²SCAN's harmonic modes. HSE06's were 2.5% off (0.05 eV for each F; a root mean square), within our bar of 0.2 eV, r²SCAN's and DD-PBE0's 3%, and HISS's 6%. In crystalline In₂O₃ and ZnO, r²SCAN's search found no form that traps further electrons. That agrees with measured films of In₂O₃ and (Mg,Zn)O, in which F is a shallow donor, though most of their F gives no carrier. HSE06's gap of amorphous InGaZnO₄ is 21% under measured ones, and DD-PBE0's and HISS's are 8 to 9% over."], "members": [{"member": "cell 1, site 143 (In3)", "r²SCAN": 0.4, "HSE06": 0.24, "HISS": 0.28}, {"member": "cell 1, site 149 (In2Zn)", "note": "Its defect led to a lower form of the cell. Its charges' forms lie 2.9 Å apart.", "r²SCAN": 0.66, "HSE06": 0.41, "DD-PBE0": -0.14}, {"member": "cell 2, site 127 (InGa2)", "r²SCAN": 0.54, "HSE06": 0.4, "DD-PBE0": -0.18, "HISS": 0.18, "HSE06, relaxed": 0.36}, {"member": "cell 2, site 135 (GaZn2)", "note": "One of its forms is shallow in r²SCAN.", "HSE06": 0.45, "DD-PBE0": -0.07, "HISS": 0.28, "HSE06, relaxed": 0.42}, {"member": "cell 3, site 119 (InZn3)", "note": "A form of it settled lower while its hops were searched. One of its forms is shallow in r²SCAN.", "HSE06": 0.94, "HISS": 0.72, "HSE06, relaxed": 0.9}, {"member": "cell 3, site 133 (Ga2Zn)", "note": "One of its forms is shallow in r²SCAN.", "r²SCAN": 0.6, "HISS": 0.15, "HSE06, relaxed": 0.34}, {"member": "cell 4, site 166 (GaZn3)", "note": "One of its forms is shallow in r²SCAN.", "HSE06": 0.41, "DD-PBE0": -0.14, "HISS": 0.23, "HSE06, relaxed": 0.37}, {"member": "cell 4, site 97 (In2Zn)", "r²SCAN": 0.16, "HSE06": -0.07, "DD-PBE0": -0.65, "HISS": -0.29, "HSE06, relaxed": -0.1}, {"member": "cell 5, site 150 (In2Ga)", "note": "One of its forms is shallow in r²SCAN.", "HSE06": 0.52, "DD-PBE0": 0.01, "HISS": 0.42}, {"member": "cell 5, site 161 (In2Ga)", "note": "One of its forms is shallow in r²SCAN.", "HSE06": -0.07, "HISS": -0.27, "HSE06, relaxed": -0.12}, {"member": "cell 6, site 102 (In2GaZn)", "note": "A form of it settled lower while its hops were searched.", "r²SCAN": 0.4, "DD-PBE0": -0.35, "HISS": -0.01, "HSE06, relaxed": 0.15}, {"member": "cell 6, site 84 (InGa2Zn)", "note": "One of its forms is shallow in r²SCAN.", "HSE06": 0.44, "DD-PBE0": -0.1, "HISS": 0.29, "HSE06, relaxed": 0.41}, {"member": "cell 7, site 130 (In2Ga)", "r²SCAN": 0.26, "HSE06": 0.01, "HISS": -0.1, "HSE06, relaxed": -0.03}, {"member": "cell 7, site 148 (InGaZn)", "note": "One of its forms is shallow in r²SCAN.", "HSE06": 0.06, "DD-PBE0": -0.5, "HISS": -0.18, "HSE06, relaxed": 0.01}, {"member": "cell 8, site 141 (In2Ga)", "r²SCAN": 0.44, "HSE06": 0.23, "DD-PBE0": -0.29, "HISS": 0.09, "HSE06, relaxed": 0.2}, {"member": "cell 8, site 99 (In2GaZn)", "note": "Its defect led to a lower form of the cell. ", "r²SCAN": 0.29, "HSE06": 0.09, "DD-PBE0": -0.57, "HISS": -0.29, "HSE06, relaxed": 0.06}]}, {"quantity": "the formation energy at charge +1, in eV", "methods_and_checks": ["Plane-wave PAW DFT in our DFT code, in periodic amorphous cells of about 72 metal atoms that a learned potential quenched and r²SCAN relaxed. r²SCAN found the structures, and the hybrids are single points there. DD-PBE0 has 1/ε∞ of exact exchange, and HISS is a double range-separated hybrid. Each site is an O that was chosen at random, apart from its cell's others. \"HSE06, relaxed\" is no single point, but has each structure converged again in HSE06. At each charge DFT relaxed starting structures about the site. Where a first round of those gave a form of the wanted sort, with an even number of electrons, a learned potential proposed more. The lowest form of that sort was taken, which needn't be the lowest in the cell. Where hops were searched, it then settled, step by step, into any lower minimum that it reaches with its charge kept, either over less than 0.2 eV or, if that minimum is no hop away, by a way no higher than its lowest hop. The film wasn't annealed about it. At +1 it's the ion F⁻ at the chosen O's site, or within 2.5 Å of it. At −1, r²SCAN searched for a form that traps two further electrons on metals, of which one lies within 4.2 Å of that site or of the ion. Where there is none, or the level (+1/−1) lies over the conduction edge, it's a shallow donor as far as this search shows, and any such trap is at most metastable. Its starts had the ion at or beside its site, so that form and level are for an ion that has had no time to diffuse away. Parting into a neutral vacancy and a distant ion is often lower, and is estimated apart, where both were calculated. That adds the vacancy's formation energy to that of the added ion that is its cell's lowest in r²SCAN, with no interaction or barrier. Charge 0 wasn't searched, since all three traps of one electron that we tested gave it to the band in a larger cell. A formation energy has the Fermi level at the same method's conduction edge, counts F from ½F₂ and O from ½O₂ at rest, and has Kumagai and Oba's correction for a charge's images. A level (q/q′) is the Fermi level at which those charges' lowest forms tie. Unless they say otherwise, levels are counted from the same method's conduction edge in the perfect cell, with its atoms at rest, so a positive one is in the band. The valence edge is that cell's highest filled level, and a level under it means that the holes would rather be in the band. Two charges' forms may lie at different places, and what is calculated from both then includes the energy of that move. A site that has no such form, as one that traps nothing, has no value. At 30 sites of ten such defects in three compositions, r²SCAN's search was repeated with up to twice the starts and other random shakes. Of their 55 forms, 51 kept their energy within 0.05 eV. The other four differed by 0.3 to 0.5 eV (20 to 35% of r²SCAN's mean gap), two each way, so a search can miss a lower form. The two that fell were among the five traps beside F or Cl, so the level (+1/−1) may well be too high, there by 0.15 eV. In cells four times as large, relaxed again in r²SCAN at the lower cutoff and with no new search, 55 formation energies moved by 0.13 eV, and 39 levels by 0.12 (root mean squares; both about 9% of that gap). Those of charged added O, of two holes and of two trapped electrons moved by up to 0.5. At the same structures, 16 r²SCAN levels differed in VASP by 0.04 eV, and 47 formation energies by 0.08 (root mean squares; 3 and 6% of that gap). From each method's conduction edge, 27 two-electron levels of added O, and of N, F or Cl in an O's place, lay on average 0.60 eV higher in r²SCAN than in the RPA with G₀W₀'s edge, and 0.42 higher in HSE06 (20 and 14% of G₀W₀'s gap). DD-PBE0's and HISS's differed from the RPA's by 2 and 4% of it (root mean squares). No energy or level of this defect in an amorphous film was compared with a measurement, so those and their trends with composition are unchecked. In crystals, the enthalpies of making ZnF₂ and GaF₃ from their metals' oxides and F₂, with O₂ given off, were compared with measured ones, at 298 K and with r²SCAN's harmonic modes. HSE06's were 2.5% off (0.05 eV for each F; a root mean square), within our bar of 0.2 eV, r²SCAN's and DD-PBE0's 3%, and HISS's 6%. In crystalline In₂O₃ and ZnO, r²SCAN's search found no form that traps further electrons. That agrees with measured films of In₂O₃ and (Mg,Zn)O, in which F is a shallow donor, though most of their F gives no carrier. HSE06's gap of amorphous InGaZnO₄ is 21% under measured ones, and DD-PBE0's and HISS's are 8 to 9% over."], "members": [{"member": "cell 1, site 143 (In3)", "note": "Its own metals are In2.", "r²SCAN": -1.36, "HSE06": -1.19, "DD-PBE0": -0.67, "HISS": -1.03, "HSE06, relaxed": -1.14}, {"member": "cell 1, site 149 (In2Zn)", "note": "Its own metals are In2. Its defect led to a lower form of the cell.", "r²SCAN": -1.71, "HSE06": -1.57, "DD-PBE0": -0.98, "HISS": -1.26, "HSE06, relaxed": -1.55}, {"member": "cell 2, site 127 (InGa2)", "note": "Its own metals are InGa.", "r²SCAN": -0.82, "HSE06": -0.64, "DD-PBE0": -0.09, "HSE06, relaxed": -0.6}, {"member": "cell 2, site 135 (GaZn2)", "note": "Its own metals are GaZn.", "r²SCAN": -0.85, "HSE06": -0.61, "DD-PBE0": -0.04, "HISS": -0.3, "HSE06, relaxed": -0.59}, {"member": "cell 3, site 119 (InZn3)", "note": "Its own metals are InZn2. A form of it settled lower while its hops were searched.", "r²SCAN": -1.43, "HSE06": -1.19, "DD-PBE0": -0.57, "HISS": -0.82, "HSE06, relaxed": -1.16}, {"member": "cell 3, site 133 (Ga2Zn)", "r²SCAN": -0.82, "HSE06": -0.53, "DD-PBE0": 0.09, "HISS": -0.15, "HSE06, relaxed": -0.49}, {"member": "cell 4, site 166 (GaZn3)", "note": "Its own metals are GaZn2.", "r²SCAN": -0.43, "HSE06": -0.2, "HISS": 0.08, "HSE06, relaxed": -0.16}, {"member": "cell 4, site 97 (In2Zn)", "note": "Its own metals are In2.", "r²SCAN": -1.09, "HISS": -0.72, "HSE06, relaxed": -0.9}, {"member": "cell 5, site 150 (In2Ga)", "r²SCAN": -0.8, "HSE06": -0.57, "DD-PBE0": 0.03, "HISS": -0.25, "HSE06, relaxed": -0.52}, {"member": "cell 5, site 161 (In2Ga)", "HSE06": -0.47, "DD-PBE0": 0.11, "HISS": -0.18, "HSE06, relaxed": -0.42}, {"member": "cell 6, site 102 (In2GaZn)", "note": "Its own metals are GaZn. A form of it settled lower while its hops were searched.", "r²SCAN": -1.02, "DD-PBE0": -0.39, "HISS": -0.67, "HSE06, relaxed": -0.9}, {"member": "cell 6, site 84 (InGa2Zn)", "note": "Its own metals are InGa2.", "HSE06": -0.61, "DD-PBE0": -0.03, "HISS": -0.36, "HSE06, relaxed": -0.57}, {"member": "cell 7, site 130 (In2Ga)", "r²SCAN": -0.66, "HSE06": -0.47, "DD-PBE0": 0.09, "HSE06, relaxed": -0.46}, {"member": "cell 7, site 148 (InGaZn)", "note": "Its own metals are InGa.", "r²SCAN": -0.44, "HISS": 0.09}, {"member": "cell 8, site 141 (In2Ga)", "note": "Its own metals are InGa.", "HSE06": -0.49, "DD-PBE0": 0.08, "HSE06, relaxed": -0.45}, {"member": "cell 8, site 99 (In2GaZn)", "note": "Its own metals are In2Ga. Its defect led to a lower form of the cell. ", "HSE06": -0.53, "DD-PBE0": 0.06, "HISS": -0.23, "HSE06, relaxed": -0.5}]}, {"quantity": "the formation energy at charge −1, in eV", "methods_and_checks": ["Plane-wave PAW DFT in our DFT code, in periodic amorphous cells of about 72 metal atoms that a learned potential quenched and r²SCAN relaxed. r²SCAN found the structures, and the hybrids are single points there. DD-PBE0 has 1/ε∞ of exact exchange, and HISS is a double range-separated hybrid. Each site is an O that was chosen at random, apart from its cell's others. \"HSE06, relaxed\" is no single point, but has each structure converged again in HSE06. At each charge DFT relaxed starting structures about the site. Where a first round of those gave a form of the wanted sort, with an even number of electrons, a learned potential proposed more. The lowest form of that sort was taken, which needn't be the lowest in the cell. Where hops were searched, it then settled, step by step, into any lower minimum that it reaches with its charge kept, either over less than 0.2 eV or, if that minimum is no hop away, by a way no higher than its lowest hop. The film wasn't annealed about it. At +1 it's the ion F⁻ at the chosen O's site, or within 2.5 Å of it. At −1, r²SCAN searched for a form that traps two further electrons on metals, of which one lies within 4.2 Å of that site or of the ion. Where there is none, or the level (+1/−1) lies over the conduction edge, it's a shallow donor as far as this search shows, and any such trap is at most metastable. Its starts had the ion at or beside its site, so that form and level are for an ion that has had no time to diffuse away. Parting into a neutral vacancy and a distant ion is often lower, and is estimated apart, where both were calculated. That adds the vacancy's formation energy to that of the added ion that is its cell's lowest in r²SCAN, with no interaction or barrier. Charge 0 wasn't searched, since all three traps of one electron that we tested gave it to the band in a larger cell. A formation energy has the Fermi level at the same method's conduction edge, counts F from ½F₂ and O from ½O₂ at rest, and has Kumagai and Oba's correction for a charge's images. A level (q/q′) is the Fermi level at which those charges' lowest forms tie. Unless they say otherwise, levels are counted from the same method's conduction edge in the perfect cell, with its atoms at rest, so a positive one is in the band. The valence edge is that cell's highest filled level, and a level under it means that the holes would rather be in the band. Two charges' forms may lie at different places, and what is calculated from both then includes the energy of that move. A site that has no such form, as one that traps nothing, has no value. At 30 sites of ten such defects in three compositions, r²SCAN's search was repeated with up to twice the starts and other random shakes. Of their 55 forms, 51 kept their energy within 0.05 eV. The other four differed by 0.3 to 0.5 eV (20 to 35% of r²SCAN's mean gap), two each way, so a search can miss a lower form. The two that fell were among the five traps beside F or Cl, so the level (+1/−1) may well be too high, there by 0.15 eV. In cells four times as large, relaxed again in r²SCAN at the lower cutoff and with no new search, 55 formation energies moved by 0.13 eV, and 39 levels by 0.12 (root mean squares; both about 9% of that gap). Those of charged added O, of two holes and of two trapped electrons moved by up to 0.5. At the same structures, 16 r²SCAN levels differed in VASP by 0.04 eV, and 47 formation energies by 0.08 (root mean squares; 3 and 6% of that gap). From each method's conduction edge, 27 two-electron levels of added O, and of N, F or Cl in an O's place, lay on average 0.60 eV higher in r²SCAN than in the RPA with G₀W₀'s edge, and 0.42 higher in HSE06 (20 and 14% of G₀W₀'s gap). DD-PBE0's and HISS's differed from the RPA's by 2 and 4% of it (root mean squares). No energy or level of this defect in an amorphous film was compared with a measurement, so those and their trends with composition are unchecked. In crystals, the enthalpies of making ZnF₂ and GaF₃ from their metals' oxides and F₂, with O₂ given off, were compared with measured ones, at 298 K and with r²SCAN's harmonic modes. HSE06's were 2.5% off (0.05 eV for each F; a root mean square), within our bar of 0.2 eV, r²SCAN's and DD-PBE0's 3%, and HISS's 6%. In crystalline In₂O₃ and ZnO, r²SCAN's search found no form that traps further electrons. That agrees with measured films of In₂O₃ and (Mg,Zn)O, in which F is a shallow donor, though most of their F gives no carrier. HSE06's gap of amorphous InGaZnO₄ is 21% under measured ones, and DD-PBE0's and HISS's are 8 to 9% over."], "members": [{"member": "cell 1, site 143 (In3)", "note": "Its own metals are In2Zn.", "HSE06": -0.71, "DD-PBE0": -1.06, "HISS": -0.46}, {"member": "cell 1, site 149 (In2Zn)", "note": "Its own metals are InZn. Its defect led to a lower form of the cell.", "HSE06": -0.76, "DD-PBE0": -1.26, "HISS": -0.88, "HSE06, relaxed": -0.79}, {"member": "cell 2, site 127 (InGa2)", "note": "Its own metals are Ga2Zn.", "r²SCAN": 0.27, "HSE06": 0.16, "DD-PBE0": -0.44, "HISS": -0.03, "HSE06, relaxed": 0.13}, {"member": "cell 2, site 135 (GaZn2)", "note": "Its own metals are GaZn. One of its forms is shallow in r²SCAN.", "HSE06": 0.28, "HISS": 0.26, "HSE06, relaxed": 0.26}, {"member": "cell 3, site 119 (InZn3)", "note": "Its own metals are InZn2. One of its forms is shallow in r²SCAN.", "DD-PBE0": 0.2, "HISS": 0.62, "HSE06, relaxed": 0.65}, {"member": "cell 3, site 133 (Ga2Zn)", "note": "Its own metals are GaZn. One of its forms is shallow in r²SCAN.", "HSE06": 0.23, "DD-PBE0": -0.28, "HISS": 0.14, "HSE06, relaxed": 0.18}, {"member": "cell 4, site 166 (GaZn3)", "note": "Its own metals are GaZn2. One of its forms is shallow in r²SCAN.", "HSE06": 0.62, "DD-PBE0": 0.1, "HISS": 0.53}, {"member": "cell 4, site 97 (In2Zn)", "note": "Its own metals are InZn2.", "HSE06": -1.07, "DD-PBE0": -1.67, "HISS": -1.3, "HSE06, relaxed": -1.1}, {"member": "cell 5, site 150 (In2Ga)", "note": "Its own metals are InGa. One of its forms is shallow in r²SCAN.", "DD-PBE0": 0.06, "HISS": 0.59, "HSE06, relaxed": 0.45}, {"member": "cell 5, site 161 (In2Ga)", "note": "Its own metals are InGa. One of its forms is shallow in r²SCAN.", "HSE06": -0.61, "DD-PBE0": -1.14, "HSE06, relaxed": -0.65}, {"member": "cell 6, site 102 (In2GaZn)", "note": "Its own metals are GaZn.", "r²SCAN": -0.22, "HSE06": -0.56, "DD-PBE0": -1.09, "HISS": -0.7, "HSE06, relaxed": -0.6}, {"member": "cell 6, site 84 (InGa2Zn)", "note": "Its own metals are InGaZn. One of its forms is shallow in r²SCAN.", "HSE06": 0.27, "DD-PBE0": -0.24, "HSE06, relaxed": 0.24}, {"member": "cell 7, site 130 (In2Ga)", "note": "Its own metals are InGa.", "r²SCAN": -0.15, "HSE06": -0.45, "DD-PBE0": -0.86, "HISS": -0.4, "HSE06, relaxed": -0.52}, {"member": "cell 7, site 148 (InGaZn)", "note": "One of its forms is shallow in r²SCAN.", "HSE06": -0.1, "DD-PBE0": -0.61, "HISS": -0.26, "HSE06, relaxed": -0.16}, {"member": "cell 8, site 141 (In2Ga)", "note": "Its own metals are InGa.", "HSE06": -0.03, "DD-PBE0": -0.5, "HISS": -0.01, "HSE06, relaxed": -0.05}, {"member": "cell 8, site 99 (In2GaZn)", "note": "Its own metals are InGa. Its defect led to a lower form of the cell. ", "HSE06": -0.36, "DD-PBE0": -1.09, "HISS": -0.81, "HSE06, relaxed": -0.39}]}, {"quantity": "the Fermi level at which the ion at charge +1 would take two electrons and part into a neutral vacancy and a distant ion, from the conduction edge, in eV", "methods_and_checks": ["Plane-wave PAW DFT in our DFT code, in periodic amorphous cells of about 72 metal atoms that a learned potential quenched and r²SCAN relaxed. r²SCAN found the structures, and the hybrids are single points there. DD-PBE0 has 1/ε∞ of exact exchange, and HISS is a double range-separated hybrid. Each site is an O that was chosen at random, apart from its cell's others. \"HSE06, relaxed\" is no single point, but has each structure converged again in HSE06. At each charge DFT relaxed starting structures about the site. Where a first round of those gave a form of the wanted sort, with an even number of electrons, a learned potential proposed more. The lowest form of that sort was taken, which needn't be the lowest in the cell. Where hops were searched, it then settled, step by step, into any lower minimum that it reaches with its charge kept, either over less than 0.2 eV or, if that minimum is no hop away, by a way no higher than its lowest hop. The film wasn't annealed about it. At +1 it's the ion F⁻ at the chosen O's site, or within 2.5 Å of it. At −1, r²SCAN searched for a form that traps two further electrons on metals, of which one lies within 4.2 Å of that site or of the ion. Where there is none, or the level (+1/−1) lies over the conduction edge, it's a shallow donor as far as this search shows, and any such trap is at most metastable. Its starts had the ion at or beside its site, so that form and level are for an ion that has had no time to diffuse away. Parting into a neutral vacancy and a distant ion is often lower, and is estimated apart, where both were calculated. That adds the vacancy's formation energy to that of the added ion that is its cell's lowest in r²SCAN, with no interaction or barrier. Charge 0 wasn't searched, since all three traps of one electron that we tested gave it to the band in a larger cell. A formation energy has the Fermi level at the same method's conduction edge, counts F from ½F₂ and O from ½O₂ at rest, and has Kumagai and Oba's correction for a charge's images. A level (q/q′) is the Fermi level at which those charges' lowest forms tie. Unless they say otherwise, levels are counted from the same method's conduction edge in the perfect cell, with its atoms at rest, so a positive one is in the band. The valence edge is that cell's highest filled level, and a level under it means that the holes would rather be in the band. Two charges' forms may lie at different places, and what is calculated from both then includes the energy of that move. A site that has no such form, as one that traps nothing, has no value. At 30 sites of ten such defects in three compositions, r²SCAN's search was repeated with up to twice the starts and other random shakes. Of their 55 forms, 51 kept their energy within 0.05 eV. The other four differed by 0.3 to 0.5 eV (20 to 35% of r²SCAN's mean gap), two each way, so a search can miss a lower form. The two that fell were among the five traps beside F or Cl, so the level (+1/−1) may well be too high, there by 0.15 eV. In cells four times as large, relaxed again in r²SCAN at the lower cutoff and with no new search, 55 formation energies moved by 0.13 eV, and 39 levels by 0.12 (root mean squares; both about 9% of that gap). Those of charged added O, of two holes and of two trapped electrons moved by up to 0.5. At the same structures, 16 r²SCAN levels differed in VASP by 0.04 eV, and 47 formation energies by 0.08 (root mean squares; 3 and 6% of that gap). From each method's conduction edge, 27 two-electron levels of added O, and of N, F or Cl in an O's place, lay on average 0.60 eV higher in r²SCAN than in the RPA with G₀W₀'s edge, and 0.42 higher in HSE06 (20 and 14% of G₀W₀'s gap). DD-PBE0's and HISS's differed from the RPA's by 2 and 4% of it (root mean squares). No energy or level of this defect in an amorphous film was compared with a measurement, so those and their trends with composition are unchecked. In crystals, the enthalpies of making ZnF₂ and GaF₃ from their metals' oxides and F₂, with O₂ given off, were compared with measured ones, at 298 K and with r²SCAN's harmonic modes. HSE06's were 2.5% off (0.05 eV for each F; a root mean square), within our bar of 0.2 eV, r²SCAN's and DD-PBE0's 3%, and HISS's 6%. In crystalline In₂O₃ and ZnO, r²SCAN's search found no form that traps further electrons. That agrees with measured films of In₂O₃ and (Mg,Zn)O, in which F is a shallow donor, though most of their F gives no carrier. HSE06's gap of amorphous InGaZnO₄ is 21% under measured ones, and DD-PBE0's and HISS's are 8 to 9% over."], "members": [{"member": "cell 1, site 143 (In3)", "r²SCAN": 0.43, "HSE06": 0.25, "DD-PBE0": -0.36, "HISS": -0.04}, {"member": "cell 2, site 127 (InGa2)", "HSE06": 0.42, "DD-PBE0": -0.16, "HISS": 0.18}, {"member": "cell 2, site 135 (GaZn2)", "r²SCAN": 0.36, "HSE06": 0.11, "DD-PBE0": -0.49, "HSE06, relaxed": 0.08}, {"member": "cell 3, site 119 (InZn3)", "note": "A form of it settled lower while its hops were searched.", "r²SCAN": 0.67, "DD-PBE0": -0.01, "HISS": 0.35, "HSE06, relaxed": 0.51}, {"member": "cell 3, site 133 (Ga2Zn)", "r²SCAN": 0.64, "HSE06": 0.46, "DD-PBE0": -0.1, "HISS": 0.23, "HSE06, relaxed": 0.42}, {"member": "cell 4, site 97 (In2Zn)", "r²SCAN": -0.05, "HSE06": -0.34, "DD-PBE0": -0.92}, {"member": "cell 5, site 150 (In2Ga)", "r²SCAN": 0.36, "HSE06": 0.22, "DD-PBE0": -0.32, "HISS": 0.05, "HSE06, relaxed": 0.18}, {"member": "cell 5, site 161 (In2Ga)", "r²SCAN": 0.37, "HSE06": 0.18, "DD-PBE0": -0.41, "HISS": -0.08, "HSE06, relaxed": 0.14}, {"member": "cell 6, site 102 (In2GaZn)", "note": "A form of it settled lower while its hops were searched.", "r²SCAN": 0.71, "DD-PBE0": 0.02, "HISS": 0.39, "HSE06, relaxed": 0.52}, {"member": "cell 6, site 84 (InGa2Zn)", "r²SCAN": 0.65, "HSE06": 0.46, "DD-PBE0": -0.07, "HISS": 0.3, "HSE06, relaxed": 0.43}, {"member": "cell 7, site 130 (In2Ga)", "r²SCAN": 0.39, "HSE06": 0.15, "DD-PBE0": -0.43, "HISS": -0.14, "HSE06, relaxed": 0.13}, {"member": "cell 7, site 148 (InGaZn)", "r²SCAN": 0.34, "HSE06": 0.07, "DD-PBE0": -0.51, "HISS": -0.23, "HSE06, relaxed": 0.04}, {"member": "cell 8, site 141 (In2Ga)", "r²SCAN": 0.28, "HSE06": 0.14, "DD-PBE0": -0.37, "HISS": 0.04, "HSE06, relaxed": 0.1}]}, {"quantity": "the energy of filling the same site's vacancy from ½F₂, from charge 0 to +1, with electrons at the conduction edge, in eV", "methods_and_checks": ["Plane-wave PAW DFT in our DFT code, in periodic amorphous cells of about 72 metal atoms that a learned potential quenched and r²SCAN relaxed. r²SCAN found the structures, and the hybrids are single points there. DD-PBE0 has 1/ε∞ of exact exchange, and HISS is a double range-separated hybrid. Each site is an O that was chosen at random, apart from its cell's others. \"HSE06, relaxed\" is no single point, but has each structure converged again in HSE06. At each charge DFT relaxed starting structures about the site. Where a first round of those gave a form of the wanted sort, with an even number of electrons, a learned potential proposed more. The lowest form of that sort was taken, which needn't be the lowest in the cell. Where hops were searched, it then settled, step by step, into any lower minimum that it reaches with its charge kept, either over less than 0.2 eV or, if that minimum is no hop away, by a way no higher than its lowest hop. The film wasn't annealed about it. At +1 it's the ion F⁻ at the chosen O's site, or within 2.5 Å of it. At −1, r²SCAN searched for a form that traps two further electrons on metals, of which one lies within 4.2 Å of that site or of the ion. Where there is none, or the level (+1/−1) lies over the conduction edge, it's a shallow donor as far as this search shows, and any such trap is at most metastable. Its starts had the ion at or beside its site, so that form and level are for an ion that has had no time to diffuse away. Parting into a neutral vacancy and a distant ion is often lower, and is estimated apart, where both were calculated. That adds the vacancy's formation energy to that of the added ion that is its cell's lowest in r²SCAN, with no interaction or barrier. Charge 0 wasn't searched, since all three traps of one electron that we tested gave it to the band in a larger cell. A formation energy has the Fermi level at the same method's conduction edge, counts F from ½F₂ and O from ½O₂ at rest, and has Kumagai and Oba's correction for a charge's images. A level (q/q′) is the Fermi level at which those charges' lowest forms tie. Unless they say otherwise, levels are counted from the same method's conduction edge in the perfect cell, with its atoms at rest, so a positive one is in the band. The valence edge is that cell's highest filled level, and a level under it means that the holes would rather be in the band. Two charges' forms may lie at different places, and what is calculated from both then includes the energy of that move. A site that has no such form, as one that traps nothing, has no value. At 30 sites of ten such defects in three compositions, r²SCAN's search was repeated with up to twice the starts and other random shakes. Of their 55 forms, 51 kept their energy within 0.05 eV. The other four differed by 0.3 to 0.5 eV (20 to 35% of r²SCAN's mean gap), two each way, so a search can miss a lower form. The two that fell were among the five traps beside F or Cl, so the level (+1/−1) may well be too high, there by 0.15 eV. In cells four times as large, relaxed again in r²SCAN at the lower cutoff and with no new search, 55 formation energies moved by 0.13 eV, and 39 levels by 0.12 (root mean squares; both about 9% of that gap). Those of charged added O, of two holes and of two trapped electrons moved by up to 0.5. At the same structures, 16 r²SCAN levels differed in VASP by 0.04 eV, and 47 formation energies by 0.08 (root mean squares; 3 and 6% of that gap). From each method's conduction edge, 27 two-electron levels of added O, and of N, F or Cl in an O's place, lay on average 0.60 eV higher in r²SCAN than in the RPA with G₀W₀'s edge, and 0.42 higher in HSE06 (20 and 14% of G₀W₀'s gap). DD-PBE0's and HISS's differed from the RPA's by 2 and 4% of it (root mean squares). No energy or level of this defect in an amorphous film was compared with a measurement, so those and their trends with composition are unchecked. In crystals, the enthalpies of making ZnF₂ and GaF₃ from their metals' oxides and F₂, with O₂ given off, were compared with measured ones, at 298 K and with r²SCAN's harmonic modes. HSE06's were 2.5% off (0.05 eV for each F; a root mean square), within our bar of 0.2 eV, r²SCAN's and DD-PBE0's 3%, and HISS's 6%. In crystalline In₂O₃ and ZnO, r²SCAN's search found no form that traps further electrons. That agrees with measured films of In₂O₃ and (Mg,Zn)O, in which F is a shallow donor, though most of their F gives no carrier. HSE06's gap of amorphous InGaZnO₄ is 21% under measured ones, and DD-PBE0's and HISS's are 8 to 9% over."], "members": [{"member": "cell 1, site 143 (In3)", "r²SCAN": -4.48, "HSE06": -4.11, "DD-PBE0": -3.65, "HISS": -4.19, "HSE06, relaxed": -4.07}, {"member": "cell 2, site 127 (InGa2)", "r²SCAN": -4.82, "HSE06": -4.47, "DD-PBE0": -4.05, "HISS": -4.61, "HSE06, relaxed": -4.43}, {"member": "cell 2, site 135 (GaZn2)", "r²SCAN": -4.2, "HSE06": -3.84, "DD-PBE0": -3.39, "HISS": -3.86, "HSE06, relaxed": -3.82}, {"member": "cell 3, site 119 (InZn3)", "r²SCAN": -4.72, "HSE06": -4.42, "DD-PBE0": -4.01, "HISS": -4.54, "HSE06, relaxed": -4.38}, {"member": "cell 3, site 133 (Ga2Zn)", "r²SCAN": -4.66, "HSE06": -4.24, "DD-PBE0": -3.82, "HISS": -4.31, "HSE06, relaxed": -4.21}, {"member": "cell 4, site 97 (In2Zn)", "r²SCAN": -3.63, "HSE06": -3.19, "DD-PBE0": -2.75, "HISS": -3.28, "HSE06, relaxed": -3.16}, {"member": "cell 5, site 150 (In2Ga)", "r²SCAN": -4.26, "HSE06": -3.88, "DD-PBE0": -3.53, "HISS": -4.11, "HSE06, relaxed": -3.84}, {"member": "cell 5, site 161 (In2Ga)", "r²SCAN": -4.28, "HSE06": -3.81, "DD-PBE0": -3.35, "HISS": -3.87, "HSE06, relaxed": -3.77}, {"member": "cell 6, site 102 (In2GaZn)", "r²SCAN": -5.11, "HSE06": -4.87, "DD-PBE0": -4.49, "HISS": -5.06, "HSE06, relaxed": -4.83}, {"member": "cell 6, site 84 (InGa2Zn)", "r²SCAN": -4.99, "HSE06": -4.67, "DD-PBE0": -4.3, "HISS": -4.89, "HSE06, relaxed": -4.63}, {"member": "cell 7, site 130 (In2Ga)", "r²SCAN": -4.47, "HSE06": -4.14, "DD-PBE0": -3.71, "HISS": -4.25, "HSE06, relaxed": -4.12}, {"member": "cell 7, site 148 (InGaZn)", "r²SCAN": -4.36, "HSE06": -3.98, "DD-PBE0": -3.55, "HISS": -4.08, "HSE06, relaxed": -3.95}, {"member": "cell 8, site 141 (In2Ga)", "r²SCAN": -3.9, "HSE06": -3.6, "DD-PBE0": -3.27, "HISS": -3.93, "HSE06, relaxed": -3.55}], "agreement": {"margin": 0.05, "all methods": {"on_each_member's_sign": {"agree": 13, "disagree": 0}, "on_each_pair's_order": {"agree": 70, "disagree": 2, "too_close_to_tell": 6}}, "HSE06 against r²SCAN": {"on_each_member's_sign": {"agree": 13, "disagree": 0}, "on_each_pair's_order": {"agree": 73, "disagree": 0, "too_close_to_tell": 5}, "mean_difference": 0.358, "mean_absolute_difference_as_percent_of_the_mean_size": 8.1, "mean_absolute_difference_in_changes_between_members_as_percent_of_their_mean_size": 15.0}, "DD-PBE0 against r²SCAN": {"on_each_member's_sign": {"agree": 13, "disagree": 0}, "on_each_pair's_order": {"agree": 73, "disagree": 0, "too_close_to_tell": 5}, "mean_absolute_difference_as_percent_of_the_mean_size": 17.3, "mean_absolute_difference_in_changes_between_members_as_percent_of_their_mean_size": 22.4}, "HISS against r²SCAN": {"on_each_member's_sign": {"agree": 13, "disagree": 0}, "on_each_pair's_order": {"agree": 72, "disagree": 2, "too_close_to_tell": 4}, "mean_difference": 0.223, "mean_absolute_difference_as_percent_of_the_mean_size": 5.1, "mean_absolute_difference_in_changes_between_members_as_percent_of_their_mean_size": 31.5}, "HSE06, relaxed against r²SCAN": {"on_each_member's_sign": {"agree": 13, "disagree": 0}, "on_each_pair's_order": {"agree": 73, "disagree": 0, "too_close_to_tell": 5}, "mean_difference": 0.394, "mean_absolute_difference_as_percent_of_the_mean_size": 8.8, "mean_absolute_difference_in_changes_between_members_as_percent_of_their_mean_size": 14.5}}}, {"quantity": "the energy of filling the same site's vacancy from ½F₂, from charge +2 to +1, with electrons at the conduction edge, in eV", "methods_and_checks": ["Plane-wave PAW DFT in our DFT code, in periodic amorphous cells of about 72 metal atoms that a learned potential quenched and r²SCAN relaxed. r²SCAN found the structures, and the hybrids are single points there. DD-PBE0 has 1/ε∞ of exact exchange, and HISS is a double range-separated hybrid. Each site is an O that was chosen at random, apart from its cell's others. \"HSE06, relaxed\" is no single point, but has each structure converged again in HSE06. At each charge DFT relaxed starting structures about the site. Where a first round of those gave a form of the wanted sort, with an even number of electrons, a learned potential proposed more. The lowest form of that sort was taken, which needn't be the lowest in the cell. Where hops were searched, it then settled, step by step, into any lower minimum that it reaches with its charge kept, either over less than 0.2 eV or, if that minimum is no hop away, by a way no higher than its lowest hop. The film wasn't annealed about it. At +1 it's the ion F⁻ at the chosen O's site, or within 2.5 Å of it. At −1, r²SCAN searched for a form that traps two further electrons on metals, of which one lies within 4.2 Å of that site or of the ion. Where there is none, or the level (+1/−1) lies over the conduction edge, it's a shallow donor as far as this search shows, and any such trap is at most metastable. Its starts had the ion at or beside its site, so that form and level are for an ion that has had no time to diffuse away. Parting into a neutral vacancy and a distant ion is often lower, and is estimated apart, where both were calculated. That adds the vacancy's formation energy to that of the added ion that is its cell's lowest in r²SCAN, with no interaction or barrier. Charge 0 wasn't searched, since all three traps of one electron that we tested gave it to the band in a larger cell. A formation energy has the Fermi level at the same method's conduction edge, counts F from ½F₂ and O from ½O₂ at rest, and has Kumagai and Oba's correction for a charge's images. A level (q/q′) is the Fermi level at which those charges' lowest forms tie. Unless they say otherwise, levels are counted from the same method's conduction edge in the perfect cell, with its atoms at rest, so a positive one is in the band. The valence edge is that cell's highest filled level, and a level under it means that the holes would rather be in the band. Two charges' forms may lie at different places, and what is calculated from both then includes the energy of that move. A site that has no such form, as one that traps nothing, has no value. At 30 sites of ten such defects in three compositions, r²SCAN's search was repeated with up to twice the starts and other random shakes. Of their 55 forms, 51 kept their energy within 0.05 eV. The other four differed by 0.3 to 0.5 eV (20 to 35% of r²SCAN's mean gap), two each way, so a search can miss a lower form. The two that fell were among the five traps beside F or Cl, so the level (+1/−1) may well be too high, there by 0.15 eV. In cells four times as large, relaxed again in r²SCAN at the lower cutoff and with no new search, 55 formation energies moved by 0.13 eV, and 39 levels by 0.12 (root mean squares; both about 9% of that gap). Those of charged added O, of two holes and of two trapped electrons moved by up to 0.5. At the same structures, 16 r²SCAN levels differed in VASP by 0.04 eV, and 47 formation energies by 0.08 (root mean squares; 3 and 6% of that gap). From each method's conduction edge, 27 two-electron levels of added O, and of N, F or Cl in an O's place, lay on average 0.60 eV higher in r²SCAN than in the RPA with G₀W₀'s edge, and 0.42 higher in HSE06 (20 and 14% of G₀W₀'s gap). DD-PBE0's and HISS's differed from the RPA's by 2 and 4% of it (root mean squares). No energy or level of this defect in an amorphous film was compared with a measurement, so those and their trends with composition are unchecked. In crystals, the enthalpies of making ZnF₂ and GaF₃ from their metals' oxides and F₂, with O₂ given off, were compared with measured ones, at 298 K and with r²SCAN's harmonic modes. HSE06's were 2.5% off (0.05 eV for each F; a root mean square), within our bar of 0.2 eV, r²SCAN's and DD-PBE0's 3%, and HISS's 6%. In crystalline In₂O₃ and ZnO, r²SCAN's search found no form that traps further electrons. That agrees with measured films of In₂O₃ and (Mg,Zn)O, in which F is a shallow donor, though most of their F gives no carrier. HSE06's gap of amorphous InGaZnO₄ is 21% under measured ones, and DD-PBE0's and HISS's are 8 to 9% over."], "members": [{"member": "cell 1, site 143 (In3)", "r²SCAN": -4.54, "HSE06": -4.73, "DD-PBE0": -5.63, "HISS": -5.67}, {"member": "cell 2, site 127 (InGa2)", "r²SCAN": -4.95, "HSE06": -4.96, "DD-PBE0": -5.66, "HISS": -5.51, "HSE06, relaxed": -4.98}, {"member": "cell 2, site 135 (GaZn2)", "r²SCAN": -5.79, "HSE06": -5.9, "DD-PBE0": -6.71, "HISS": -6.59, "HSE06, relaxed": -5.92}, {"member": "cell 3, site 119 (InZn3)", "r²SCAN": -4.69, "HSE06": -4.76, "DD-PBE0": -5.59, "HISS": -5.53, "HSE06, relaxed": -4.8}, {"member": "cell 3, site 133 (Ga2Zn)", "r²SCAN": -4.95, "HSE06": -5.0, "DD-PBE0": -5.82, "HISS": -5.7, "HSE06, relaxed": -5.0}, {"member": "cell 4, site 97 (In2Zn)", "r²SCAN": -4.26, "HSE06": -4.44, "DD-PBE0": -5.14, "HISS": -5.02, "HSE06, relaxed": -4.46}, {"member": "cell 5, site 150 (In2Ga)", "r²SCAN": -4.46, "HSE06": -4.43, "DD-PBE0": -5.14, "HISS": -4.95, "HSE06, relaxed": -4.45}, {"member": "cell 5, site 161 (In2Ga)", "r²SCAN": -5.64, "HSE06": -5.78, "DD-PBE0": -6.67, "HISS": -6.64, "HSE06, relaxed": -5.8}, {"member": "cell 6, site 102 (In2GaZn)", "r²SCAN": -4.87, "HSE06": -5.0, "DD-PBE0": -5.89, "HISS": -5.84, "HSE06, relaxed": -5.0}, {"member": "cell 7, site 130 (In2Ga)", "r²SCAN": -4.68, "HSE06": -4.68, "DD-PBE0": -5.54, "HISS": -5.48, "HSE06, relaxed": -4.7}, {"member": "cell 7, site 148 (InGaZn)", "r²SCAN": -4.84, "HSE06": -4.78, "DD-PBE0": -5.45, "HISS": -5.35, "HSE06, relaxed": -4.81}, {"member": "cell 8, site 141 (In2Ga)", "r²SCAN": -5.16, "HSE06": -5.14, "DD-PBE0": -5.94, "HISS": -5.88, "HSE06, relaxed": -5.15}], "agreement": {"margin": 0.05, "all methods": {"on_each_member's_sign": {"agree": 12, "disagree": 0}, "on_each_pair's_order": {"agree": 49, "disagree": 9, "too_close_to_tell": 8}}, "HSE06 against r²SCAN": {"on_each_member's_sign": {"agree": 12, "disagree": 0}, "on_each_pair's_order": {"agree": 56, "disagree": 0, "too_close_to_tell": 10}, "mean_difference": -0.0642, "mean_absolute_difference_as_percent_of_the_mean_size": 1.7, "mean_absolute_difference_in_changes_between_members_as_percent_of_their_mean_size": 19.8}, "DD-PBE0 against r²SCAN": {"on_each_member's_sign": {"agree": 12, "disagree": 0}, "on_each_pair's_order": {"agree": 52, "disagree": 6, "too_close_to_tell": 8}, "mean_difference": -0.862, "mean_absolute_difference_as_percent_of_the_mean_size": 17.6, "mean_absolute_difference_in_changes_between_members_as_percent_of_their_mean_size": 33.7}, "HISS against r²SCAN": {"on_each_member's_sign": {"agree": 12, "disagree": 0}, "on_each_pair's_order": {"agree": 49, "disagree": 9, "too_close_to_tell": 8}, "mean_difference": -0.777, "mean_absolute_difference_as_percent_of_the_mean_size": 15.9, "mean_absolute_difference_in_changes_between_members_as_percent_of_their_mean_size": 44.5}, "HSE06, relaxed against r²SCAN": {"on_each_member's_sign": {"agree": 11, "disagree": 0}, "on_each_pair's_order": {"agree": 48, "disagree": 0, "too_close_to_tell": 7}, "mean_difference": -0.0709, "mean_absolute_difference_as_percent_of_the_mean_size": 1.6, "mean_absolute_difference_in_changes_between_members_as_percent_of_their_mean_size": 17.7}}}, {"quantity": "the barrier of the lowest hop found at charge +1 (F moves to another place), in eV", "methods_and_checks": ["Plane-wave PAW DFT in our DFT code, in periodic amorphous cells of about 72 metal atoms that a learned potential quenched and r²SCAN relaxed. r²SCAN found the structures, and the hybrids are single points there. DD-PBE0 has 1/ε∞ of exact exchange, and HISS is a double range-separated hybrid. Each site is an O that was chosen at random, apart from its cell's others. \"HSE06, relaxed\" is no single point, but has each structure converged again in HSE06. At each charge DFT relaxed starting structures about the site. Where a first round of those gave a form of the wanted sort, with an even number of electrons, a learned potential proposed more. The lowest form of that sort was taken, which needn't be the lowest in the cell. Where hops were searched, it then settled, step by step, into any lower minimum that it reaches with its charge kept, either over less than 0.2 eV or, if that minimum is no hop away, by a way no higher than its lowest hop. The film wasn't annealed about it. At +1 it's the ion F⁻ at the chosen O's site, or within 2.5 Å of it. At −1, r²SCAN searched for a form that traps two further electrons on metals, of which one lies within 4.2 Å of that site or of the ion. Where there is none, or the level (+1/−1) lies over the conduction edge, it's a shallow donor as far as this search shows, and any such trap is at most metastable. Its starts had the ion at or beside its site, so that form and level are for an ion that has had no time to diffuse away. Parting into a neutral vacancy and a distant ion is often lower, and is estimated apart, where both were calculated. That adds the vacancy's formation energy to that of the added ion that is its cell's lowest in r²SCAN, with no interaction or barrier. Charge 0 wasn't searched, since all three traps of one electron that we tested gave it to the band in a larger cell. A hop moves the defect by over 1.5 Å, or changes which anions are bonded to each other. It keeps its charge all the way, and in r²SCAN has a barrier back of at least 0.15 eV. Ways on which the charge leaves for a band weren't aimed at, and don't count. A move of under 2.5 Å counts only if the ion both loses a metal and gains one. Changing places with an O was hardly searched. A hop may only cross the void that it's in, and leaving that can take several times as much, so the lowest doesn't show how mobile it is. Its hops were aimed at places between the film's atoms. Most leave its own site vacant, though an O may move in. Those by way of a second vacancy, which may be far lower, weren't searched. A hop's barrier is r²SCAN's highest saddle over the start, with no zero-point energy or correction for images. Where it has several, those within 0.1 eV of that one were tested too, and some lower ones, as where its prefactor is large. Its rate adds the waiting time over any of them that lengthens the wait by a quarter or more in some method. An untested one may still be the slowest. A rate is along that one way, and counts no time in any minimum but the start. A hop's end may fall further. A single hop may be undone, so these aren't the activation energies of diffusion. A hop is a site's lowest of its sort in r²SCAN, even where the defect would sooner ionise. A site has no value where none of that sort was converged, and may have none where its search suggests a lower one, so those that have one needn't be typical. Nor has it one in a method in which the hop is shallow, with a filled level at its start or a counted saddle over the conduction edge or within 0.3 eV of it. Of a site's hops that end with the same sort of bonds among anions, only the lowest counts, and none does where a lower way was left unjoined. At 14 sites of seven such defects in two compositions, r²SCAN's search was repeated with about twice the starts and paths. Two, of F and Cl in an O's place, found lower starts and hadn't ended. Of the others' 14 lowest barriers, eight stayed within 0.05 eV, and six fell, by 3 to 23%, so a lower hop is often missed. Converged again in cells four times as large, in r²SCAN at the lower cutoff, 13 barriers moved by 0.06 eV (root mean square; 4% of their mean), and one of them by about 20%. Another, which moves 26 atoms, didn't converge there. At the same structures, 94 r²SCAN barriers, none of them O₂'s, differed in VASP by 0.05 eV (root mean square; 4% of their mean), and the oxide ion's by 9%. Against the RPA at the same structures, 131 barriers of F, Cl, N₂ and the oxide ion differed by 8% in r²SCAN, 4% in HSE06, 5% in DD-PBE0 and 14% in HISS (root mean squares, over their mean of 1.3 eV). These defects' prefactors weren't tested, and nor was the harmonic approximation. We know of no measured barrier or rate that is surely this defect's, so these values are unchecked."], "members": [{"member": "cell 1, site 143 (In3)", "note": "Its own metals are In2.", "r²SCAN": 1.8, "HSE06": 2.1, "DD-PBE0": 2.16, "HISS": 2.31, "HSE06, relaxed": 1.98}, {"member": "cell 1, site 149 (In2Zn)", "note": "Its own metals are In2. Its defect led to a lower form of the cell.", "r²SCAN": 1.85, "HSE06": 1.75, "DD-PBE0": 1.82, "HISS": 1.91, "HSE06, relaxed": 1.73}, {"member": "cell 2, site 127 (InGa2)", "note": "Its own metals are InGa.", "r²SCAN": 1.29, "HSE06": 1.35, "DD-PBE0": 1.35, "HISS": 1.42, "HSE06, relaxed": 1.34}, {"member": "cell 2, site 135 (GaZn2)", "note": "Its own metals are GaZn.", "r²SCAN": 1.57, "HSE06": 1.57, "DD-PBE0": 1.58, "HISS": 1.62}, {"member": "cell 3, site 119 (InZn3)", "note": "Its own metals are InZn2. It starts from a lower form than the first search's, into which it settled.", "r²SCAN": 1.6, "HSE06": 1.62, "DD-PBE0": 1.66, "HISS": 1.75, "HSE06, relaxed": 1.62}, {"member": "cell 3, site 133 (Ga2Zn)", "r²SCAN": 2.16, "HSE06": 2.12, "DD-PBE0": 2.13, "HISS": 2.13, "HSE06, relaxed": 2.12}, {"member": "cell 4, site 166 (GaZn3)", "note": "Its own metals are GaZn2.", "r²SCAN": 2.06, "HSE06": 2.11, "DD-PBE0": 2.18, "HISS": 2.27, "HSE06, relaxed": 2.1}, {"member": "cell 4, site 97 (In2Zn)", "note": "Its own metals are InZn2.", "HSE06": 0.61, "DD-PBE0": 0.6, "HSE06, relaxed": 0.61}, {"member": "cell 5, site 150 (In2Ga)", "r²SCAN": 1.3, "HSE06": 1.3, "DD-PBE0": 1.39, "HISS": 1.48, "HSE06, relaxed": 1.3}, {"member": "cell 5, site 161 (In2Ga)", "r²SCAN": 1.54, "HSE06": 1.6, "DD-PBE0": 1.73, "HISS": 1.85, "HSE06, relaxed": 1.6}, {"member": "cell 6, site 84 (InGa2Zn)", "note": "Its own metals are InGa2.", "r²SCAN": 1.29, "HSE06": 1.28, "DD-PBE0": 1.27, "HISS": 1.28, "HSE06, relaxed": 1.27}, {"member": "cell 7, site 130 (In2Ga)", "r²SCAN": 1.98, "HSE06": 1.99, "DD-PBE0": 2.07, "HISS": 2.13, "HSE06, relaxed": 1.99}, {"member": "cell 7, site 148 (InGaZn)", "note": "Its own metals are InGa.", "r²SCAN": 1.32, "HSE06": 1.25, "DD-PBE0": 1.34, "HISS": 1.43, "HSE06, relaxed": 1.24}, {"member": "cell 8, site 141 (In2Ga)", "note": "Its own metals are InGa.", "r²SCAN": 1.42, "HSE06": 1.47, "DD-PBE0": 1.54, "HISS": 1.65, "HSE06, relaxed": 1.48}, {"member": "cell 8, site 99 (In2GaZn)", "note": "Its own metals are In2Ga. Its defect led to a lower form of the cell. ", "r²SCAN": 2.33, "HSE06": 2.32, "DD-PBE0": 2.34, "HISS": 2.41, "HSE06, relaxed": 2.31}]}]}